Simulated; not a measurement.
{"formula": "CeVO4", "space_group": "I4_1/amd", "property": "the elastic constants, and the bulk, shear and Young's moduli", "method": {"name": "small strains, starting from the crystal as relaxed in optB86b-vdW", "program": "VASP 6.6.1", "run_in": "optB86b-vdW", "as_run": ["VASP strained the relaxed crystal, in optB86b-vdW."], "in_general": "The cell is strained slightly along each independent direction, its atoms are relaxed, and the elastic constants are read from the stresses, in the ground state's own method and magnetic order. The moduli are Hill's means for a dense polycrystal at 0 K. They say how a perfect crystal gives at first, and nothing of when it yields or breaks. Our DFT code, VASP or ABINIT gives the forces and stresses, and our own scripts fit the constants to them. Outside our DFT code they also relax the atoms, and they correct VASP's stress for its cutoff.", "caveats": ["The ground state's runs didn't search the filling of the open d or f shell, so a state of lower energy, perhaps with a gap, may have been missed."]}, "notes": ["VASP strained the relaxed crystal, in optB86b-vdW."], "caution": "Some of these results are doubtful; see the notes after them.", "values": {"bulk_modulus_in_GPa": 116, "shear_modulus_in_GPa": 41, "Young's_modulus_in_GPa": 110}, "structure": {"origin_choice": 2, "cell": {"a": 7.308, "c": 6.452}, "sites": [["Ce", "4a", 0, 0.75, 0.125], ["V", "4b", 0, 0.25, 0.375], ["O", "16h", 0, 0.0677, 0.2038]], "relaxed_in": "optB86b-vdW", "starting_structure": "a measured one from the Crystallography Open Database"}, "notes_on_the_results": {"notes": ["Elastic constants in GPa (atoms relaxed under strains of about 2%, x along a and y in the plane of a and b): C₁₁ = 210, C₁₂ = 33.6, C₁₃ = 74.7, C₃₃ = 285, C₄₄ = 39.3, C₆₆ = 10.4.", "A polycrystal, by Hill's mean: bulk modulus 116 GPa, shear modulus 40.9 GPa, Young's modulus 110 GPa, Poisson's ratio 0.34. The crystal is so anisotropic that the mean is only a rough guide, since Reuss's and Voigt's bounds put the shear modulus between 29.3 and 52.6 GPa."]}, "run_times": {"this_calculation": ["The learned potential PET-OMat, finite-difference Hessian to precondition DFT's relaxation, 5 runs (12 atoms): 11 to 12 s each on 4 vCPUs (Intel Xeon), summing to 59 s.", "VASP, optB86b-vdW relaxation in a fixed cell for the elastic constants, 5 runs (12 atoms, 10×10×10 k-mesh, spin-polarised): from 16 min (2 steps) to 2.6 h (4 steps) on 16 vCPUs, summing to 6.4 h.", "Together these used 103 vCPU-hours."]}}